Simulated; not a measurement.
{"material": "amorphous As₃₅Ge₂₃In₁₀Se₃₂", "nominal_atomic_percent": {"As": 35.0, "Ge": 23.0, "In": 10.0, "Se": 32.0}, "how_its_cells_were_made": "A learned potential (a NEP) cooled 6 melts of about 100 atoms (starting temperature 1200 K) at 0.7 K/ps, under 0.3 GPa, and another, PET-MAD, annealed them. VASP, in r²SCAN+rVV10 without spin, then relaxed each glass's atoms and volume at 0 K. The melts were cooled under a load, which was chosen to bring six trial glasses near their measured densities. So fast a quench leaves more disorder than a real glass has, and the composition may really crystallise or unmix.", "cell": "Number 3 of 6. One cell's values scatter about the glass's.", "atoms_in_the_cell": {"As": 34, "Ge": 22, "In": 10, "Se": 31}, "structure": {"method": "A learned potential's quench, last relaxed in r²SCAN+rVV10 by our DFT code.", "cubic_cell_side_angstrom": 13.711, "positions_angstrom": {"As": [[9.35, 2.88, 11.2], [4.3, 9.89, 7.73], [5.69, 6.44, 12.24], [1.47, 11.39, 6.94], [1.83, 7.93, 11.48], [3.4, 9.73, 10.98], [9.13, 3.43, 0.8], [0.95, 12.94, 12.64], [0.94, 9.24, 5.93], [0.37, 11.2, 10.95], [7.4, 13.56, 10.95], [8.23, 5.16, 4.51], [6.94, 8.79, 4.77], [2.69, 8.39, 4.41], [5.24, 4.39, 1.84], [2.86, 7.16, 8.29], [7.66, 1.48, 0.91], [0.27, 9.5, 12.79], [0.03, 5.28, 13.59], [11.54, 2.02, 11.73], [1.49, 11.16, 0.55], [5.31, 7.69, 8.38], [9.47, 7.28, 4.47], [3.37, 4.59, 3.43], [2.4, 4.78, 8.7], [4.31, 4.82, 10.26], [6.54, 6.15, 2.99], [9.04, 1.09, 9.58], [12.87, 9.8, 4.32], [4.69, 4.98, 5.51], [2.12, 1.05, 5.47], [11.13, 13.39, 1.23], [2.4, 4.78, 0.25], [3.67, 3.36, 7.08]], "Ge": [[9.76, 3.73, 3.16], [3.39, 6.89, 13.13], [9.07, 0.22, 2.44], [5.46, 3.2, 8.82], [7.79, 9.42, 11.29], [11.52, 11.02, 10.65], [6.12, 2.26, 2.63], [4.57, 9.69, 5.28], [13.12, 3.93, 11.59], [5.66, 0.74, 9.36], [7.88, 10.35, 3.05], [2.84, 6.52, 5.95], [5.51, 8.43, 10.78], [2.0, 12.38, 4.77], [12.98, 3.46, 1.39], [3.55, 10.35, 13.32], [10.95, 13.15, 9.3], [2.67, 2.21, 3.36], [3.37, 13.48, 11.98], [13.28, 2.67, 7.61], [3.08, 3.52, 11.93], [11.16, 2.08, 0.42]], "In": [[9.36, 10.05, 13.61], [13.38, 7.15, 7.5], [6.45, 11.31, 7.76], [12.9, 12.77, 6.58], [11.71, 8.01, 11.15], [9.94, 4.46, 9.13], [9.86, 8.76, 7.82], [7.2, 7.23, 0.64], [8.64, 1.58, 6.72], [11.08, 7.45, 2.39]], "Se": [[8.96, 7.64, 10.0], [3.7, 8.48, 1.17], [10.2, 12.46, 12.92], [8.34, 10.22, 6.23], [13.58, 11.99, 3.58], [13.13, 0.45, 8.98], [4.28, 0.79, 2.36], [7.48, 12.62, 3.66], [3.52, 13.41, 9.57], [5.08, 12.18, 13.11], [10.15, 1.55, 4.14], [8.08, 11.48, 9.83], [9.91, 7.34, 13.7], [13.51, 8.33, 2.54], [6.21, 0.09, 7.09], [10.72, 6.7, 6.49], [10.88, 3.17, 7.04], [1.21, 2.47, 10.96], [10.18, 10.27, 2.53], [4.55, 1.79, 12.58], [13.46, 1.47, 5.35], [4.19, 11.74, 4.09], [10.27, 12.82, 6.95], [6.88, 9.93, 0.95], [11.98, 4.71, 3.2], [12.08, 9.9, 8.41], [12.41, 5.46, 9.78], [0.78, 5.38, 5.75], [7.46, 4.08, 7.85], [6.62, 2.53, 4.9], [0.88, 1.77, 1.81]]}}, "density": {"method": "The volume that VASP's r²SCAN+rVV10 gave after the learned potential's quench.", "known_error": "It was about 4% under the measured density in 32 chalcogenide glasses and films.", "g_per_cm3": 4.99}, "thermal_conductivity": {"method": "Calculated by the harmonic theory of Allen and Feldman, in r²SCAN+rVV10 without spin, by our plane-wave PAW DFT code. That relaxed the cell's atoms again at its volume, to 0.003 eV/Å, and found its force constants by perturbation theory, at 300 eV and Γ. They were interpolated to 4×4×4 wavevectors, with the long-ranged forces of the Born charges. A mode's diffusivity sums its couplings to the others by the heat flux, and we gave that sum's delta function a Gaussian's standard deviation of 0.46 meV, which is four spacings of the lower half of the modes. The modes have Bose–Einstein statistics, and the structure is frozen at every temperature. Anharmonicity, the long free paths of sound waves, any electrons' heat and a film's interfaces are left out.", "known_error": "It usually reads low, and it failed its check on changes. For about 35 chalcogenide glasses and films at room temperature, it gave a median of about 0.75 of the measured value, and 0.6 to 1.15 for eight in ten. Most bulk selenides read about 0.7, as did Ge₂Sb₂Te₅, the best-measured film, while one laboratory's films and two Te-rich glasses mostly read high. It followed the changes among bulk Ge–Ga–Se glasses, but among like tellurides it did worse than assuming none. Other temperatures are unchecked, and many such glasses soften or crystallise below 600 K.", "at_300_k_w_per_m_k": 0.194, "along_x_y_and_z_at_300_k_w_per_m_k": [0.206, 0.203, 0.174], "by_temperature_w_per_m_k": {"100 K": 0.172, "150 K": 0.185, "200 K": 0.19, "250 K": 0.193, "300 K": 0.194, "400 K": 0.196, "500 K": 0.197, "600 K": 0.197}}, "dielectric_response": {"method": "Perturbation theory in r²SCAN+rVV10 by our DFT code, on one shifted k-point, with the ions' part from the harmonic modes at Γ. One soft mode can dominate that part in a cell.", "known_error": "These weren't checked against measurements, and defect levels in a quenched cell's gap can inflate them. In 99 chalcogenide cells the electronic constant was a median 6% above that of a method in VASP, and the static one 9%. In this cell, the program warned that the k-points may be too few for this response.", "electronic_dielectric_constant": 13.7, "static_dielectric_constant": 26.8, "mean_born_charges_e": {"As": -0.32, "Ge": 2.02, "In": 2.89, "Se": -2.01}}, "run_times": ["r²SCAN+rVV10 relaxation, perturbation theory with a field and Allen–Feldman sums in our DFT code (97 atoms): 933 s on 16 vCPUs (AMD EPYC)."]}